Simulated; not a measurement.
{"formula": "VMn3Co4", "space_group": "I4/mmm", "property": "electric field gradients and quadrupole couplings", "method": {"name": "r²SCAN", "program": "dft", "known_error": "In our tests on 74 crystals, none a known magnet or with a U, 83 quadrupole couplings lay typically 10% from the measured ones, but small ones can be far off, and in four salts with nearly degenerate d orbitals Fe's Mössbauer splittings were mostly 1.6 to 3 times too large."}, "notes": ["The gradients are for atoms at rest. Vzz is the tensor's principal value of largest size. A coupling is the size of eQVzz/h, for the isotope's tabulated quadrupole moment Q (Stone, IAEA, INDC(NDS)-0833, 2021). A site's number counts its element's sites in the structure's order.", "The gradients are those of the magnetic state, whose order, uneven filling of the orbitals or slight distortion can give a site a gradient or an asymmetry that the structure's symmetry forbids. Where it makes a site's atoms differ, the largest is given. An NQR line leaves out the hyperfine field of that order, which would split it.", "The remaining notes are on the crystal's structure and ground state.", "r²SCAN can give a metal moments that are too large, or that the real one lacks, and can choose the wrong order.", "r²SCAN's large moments on Mn made several metals' volumes over 5% too large in our tests."], "caution": "Some of these results are doubtful; see the notes after them.", "structure": {"cell": {"a": 4.054, "c": 11.516}, "sites": [["V", "2a", 0, 0, 0], ["Mn", "2b", 0, 0, 0.5], ["Mn", "4e", 0, 0, 0.2514], ["Co", "8g", 0, 0.5, 0.1221]], "relaxed_in": "r²SCAN", "starting_structure": "a calculated one from the Alexandria database"}, "values": {"sites": {"V": {"Vzz_1e21_V_per_m2": 0.74, "asymmetry": 0.0, "Vzz_axis": "along c", "isotope": "51V", "quadrupole_coupling_size_MHz": 0.929, "highest_NQR_line_MHz": 0.199}, "Mn1": {"Vzz_1e21_V_per_m2": -1.55, "asymmetry": 0.0, "isotope": "55Mn", "quadrupole_coupling_size_MHz": 12.4, "highest_NQR_line_MHz": 3.72}, "Mn2": {"Vzz_1e21_V_per_m2": 0.78, "asymmetry": 0.0, "isotope": "55Mn", "quadrupole_coupling_size_MHz": 6.26, "highest_NQR_line_MHz": 1.88}, "Co": {"Vzz_1e21_V_per_m2": 2.16, "asymmetry": 0.59, "isotope": "59Co", "quadrupole_coupling_size_MHz": 22.0, "highest_NQR_line_MHz": 4.54}}}, "ground_state": {"method": "r²SCAN", "program": "dft", "energy_above_hull_meV_per_atom": 0, "magnetic_order": "ferrimagnetic"}, "notes_on_the_results": {"notes": ["By Löwdin's projections, V's d orbitals hold 3.92 electrons, and dxy + dx²−y² − (dxz + dyz)/2 − dz² is +0.01, with z along the axis of Vzz. These counts move charge from anions to cations, so they compare only between sites with like neighbours, and to about 0.03 electron. A positive imbalance makes Vzz more positive, but uneven p orbitals, which aren't counted, often outweigh it.", "At Mn1, Mn2 and Co, a coarser mesh of k-points may change the gradient by up to a quarter, or by 0.04 × 10²¹ V/m² where it is small.", "The remaining notes are on the crystal's structure and ground state.", "The crystal's relaxation moved far from the starting structure."]}, "run_times": {"this_property": ["r²SCAN single point with electric field gradients, 2 runs (8 atoms, spin-polarised): 29 s (1,944 k-points) and 77 s (4,000 k-points) on 16 vCPUs (AMD EPYC).", "r²SCAN single point (8 atoms, 864 k-points, spin-polarised): 70 s on 4 vCPUs (AMD EPYC).", "Together these used 33 vCPU-minutes."]}}